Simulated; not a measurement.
{"subject": "Segregation of Ni to the coincidence interface of Cu(111) with bcc Ta(110)", "series": ["Guests at the coincidence interface of Cu(111) with bcc Ta(110), in which the guest changes", "Ni at the interfaces of Cu (fcc), in which the other material or the faces that meet changes"], "method": "Plane-wave PAW r²SCAN, at a cutoff of 480 eV, with no spin–orbit coupling, zero-point energy or entropy. The periodic cell has 138 sites and one guest for every 0.78 nm² of the interface, 8.8 Å from its images. Its size is fixed, and its second interface, whose atoms are held, is 14.7 Å away across the Cu. The learned potential PET-MAD proposed forms at the interface from 43 starts. r²SCAN relaxed 14 of those forms, mostly the likeliest to be lowest. The perfect crystal, in a cell of 108 sites, was searched likewise. The starts had the guest both on sites and in holes, and an atom that it replaces goes to the perfect crystal. A guest beside a vacancy wasn't tried, and a large one may lie lower there. Nor was it tried on the sites of the Ta or inside that, where it may lie lower. Relaxations ran to 0.015 eV/Å, looser than the program's default, on 5 k-points with a Gaussian smearing of 0.25 eV. Each energy is a single point on 31 k-points, at a smearing of 0.15 eV, with a search for lower electronic states, extrapolated to no smearing. In those the program solves a few k-points and interpolates to the rest, which isn't its default, and the search's trials take a coarser mesh. The other cells' meshes are about as dense. The other methods are such single points on r²SCAN's lowest structures, scaled to their own volume of Cu: PBEsol (360 eV, lengths × 0.9964) and RPBE (360 eV, lengths × 1.0269). Neighbours are an element's atoms up to 1.25 times as far as its nearest. A segregation energy is a form's energy less that of the guest's lowest form in the perfect crystal, so a negative one means that the interface binds it. Whether the guest would dissolve or precipitate isn't tested.", "known_errors": "In our tests on 6 cases at interfaces, twice the area moved the lowest segregation energy by 0.04 eV on average (8% of the mean size, and at most 0.11 eV), and the change in the work of separation by 0.07 eV on average (8% of the mean size, and at most 0.18 eV). Harder searches on other potentials found a form over 0.05 eV lower, in the bulk or at the interface, in none of 20 random cases, and on the faces in 4 of 20. None of those tests had a compound wire or SiO2. ", "lab_check": "Too few measurements could be compared to pass or fail our segregation energies at interfaces. Against the only one, a loosely measured enthalpy at Al's interface with Al₂O₃, r²SCAN bound the guest too weakly, by 57% of the measured size.", "clean_interface": {"method": "r²SCAN", "surface_cells_of_wire_and_partner": [14, 10], "angle_between_their_shortest_lattice_vectors_deg": 10.2, "wire_strain_percent": 0, "partner_principal_strains_percent": [3.1, -2.7], "wire_thickness_A": 14.7, "partner_thickness_A": 9.2, "wire_atoms_in_a_full_layer": 14, "wire_atoms_added_at_the_interface": 0, "wires_outer_layers": [{"atoms": 14, "spacing_from_the_partners_first_layer_A": 2.31}], "pairs_across_the_interface": {"Cu-Ta": {"shortest_A": 2.53, "within_3.62_A": {"pairs_per_nm2": 58.1, "mean_A": 2.99}}}, "work_of_separation_J_m2": 3.49, "work_of_parting_one_layer_within_the_wire_J_m2": 3.08, "found_by": "learned potentials' searches over translations and the number of the wire's atoms, with the lowest forms relaxed in r²SCAN. The orientation and termination were chosen, and the interface was kept sharp."}, "in_the_perfect_crystal": [{"form": "in place of Cu", "r²SCAN": {"site_without_the_guest": {"neighbours": "12 Cu at a mean 2.53 Å", "Voronoi_volume_A3": 11.4}, "guest_to_neighbours_A": {"Cu": [2.51, 2.51, 2.52, 2.52, 2.52, 2.52, 2.52, 2.52, 2.52, 2.52, 2.52, 2.52]}, "guest_Voronoi_volume_A3": 11.3, "largest_move_of_the_host_A": 0.01, "guest_Bader_charge_e": -0.08}}], "at_the_interface": [{"form": "in place of Cu, 1.0 Å from the plane (the roomiest site)", "such_places_per_nm2": 1.29, "r²SCAN": {"site_without_the_guest": {"neighbours": "9 Cu at a mean 2.60 Å and 4 Ta at a mean 2.98 Å", "Voronoi_volume_A3": 13.2}, "guest_to_neighbours_A": {"Cu": [2.45, 2.48, 2.55, 2.59, 2.6, 2.61, 2.71, 2.77, 2.83], "Ta": [2.5, 2.84, 3.0]}, "guest_Voronoi_volume_A3": 13.0, "largest_move_of_the_host_A": 0.06, "guest_Bader_charge_e": -0.37, "segregation_energy_eV": -0.29}}, {"form": "in place of Cu, 1.0 Å from the plane", "such_places_per_nm2": 1.29, "r²SCAN": {"site_without_the_guest": {"neighbours": "9 Cu at a mean 2.58 Å and 3 Ta at a mean 2.84 Å", "Voronoi_volume_A3": 13.0}, "guest_to_neighbours_A": {"Cu": [2.46, 2.47, 2.51, 2.51, 2.62, 2.68, 2.69, 2.72, 2.84], "Ta": [2.56, 2.72, 2.89]}, "guest_Voronoi_volume_A3": 12.8, "largest_move_of_the_host_A": 0.04, "guest_Bader_charge_e": -0.38, "segregation_energy_eV": -0.29}}, {"form": "in place of Cu, 1.0 Å from the plane", "such_places_per_nm2": 1.29, "r²SCAN": {"site_without_the_guest": {"neighbours": "9 Cu at a mean 2.60 Å and 4 Ta at a mean 2.97 Å", "Voronoi_volume_A3": 13.2}, "guest_to_neighbours_A": {"Cu": [2.46, 2.47, 2.52, 2.57, 2.61, 2.63, 2.69, 2.8, 2.84], "Ta": [2.49, 2.9, 3.0]}, "guest_Voronoi_volume_A3": 13.1, "largest_move_of_the_host_A": 0.06, "guest_Bader_charge_e": -0.37, "segregation_energy_eV": -0.28}}, {"form": "in place of Cu, 1.0 Å from the plane", "such_places_per_nm2": 1.29, "r²SCAN": {"site_without_the_guest": {"neighbours": "9 Cu at a mean 2.58 Å and 3 Ta at a mean 2.84 Å", "Voronoi_volume_A3": 12.9}, "guest_to_neighbours_A": {"Cu": [2.45, 2.47, 2.48, 2.51, 2.59, 2.66, 2.73, 2.74, 2.81], "Ta": [2.55, 2.72, 2.96]}, "guest_Voronoi_volume_A3": 12.8, "largest_move_of_the_host_A": 0.06, "guest_Bader_charge_e": -0.37, "segregation_energy_eV": -0.28}}, {"form": "in place of Cu, 1.1 Å from the plane", "such_places_per_nm2": 1.29, "r²SCAN": {"site_without_the_guest": {"neighbours": "9 Cu at a mean 2.55 Å and 3 Ta at a mean 2.89 Å", "Voronoi_volume_A3": 12.6}, "guest_to_neighbours_A": {"Cu": [2.41, 2.47, 2.48, 2.51, 2.6, 2.61, 2.62, 2.65, 2.73], "Ta": [2.55, 2.7, 3.16]}, "guest_Voronoi_volume_A3": 12.5, "largest_move_of_the_host_A": 0.09, "guest_Bader_charge_e": -0.34, "segregation_energy_eV": -0.28}}, {"form": "in place of Cu, 1.1 Å from the plane", "such_places_per_nm2": 1.29, "r²SCAN": {"site_without_the_guest": {"neighbours": "9 Cu at a mean 2.55 Å and 3 Ta at a mean 2.89 Å", "Voronoi_volume_A3": 12.7}, "guest_to_neighbours_A": {"Cu": [2.4, 2.47, 2.48, 2.49, 2.6, 2.62, 2.65, 2.66, 2.75], "Ta": [2.56, 2.71, 3.07]}, "guest_Voronoi_volume_A3": 12.6, "largest_move_of_the_host_A": 0.04, "guest_Bader_charge_e": -0.35, "segregation_energy_eV": -0.28}}, {"form": "in place of Cu, 3.4 Å from the plane (the tightest site)", "such_places_per_nm2": 1.29, "r²SCAN": {"site_without_the_guest": {"neighbours": "12 Cu at a mean 2.52 Å", "Voronoi_volume_A3": 11.2}, "guest_to_neighbours_A": {"Cu": [2.43, 2.46, 2.47, 2.47, 2.48, 2.5, 2.51, 2.52, 2.53, 2.53, 2.55, 2.59]}, "guest_Voronoi_volume_A3": 11.1, "largest_move_of_the_host_A": 0.08, "guest_Bader_charge_e": -0.1, "segregation_energy_eV": 0.01}}], "lowest_form": {"segregation_energy_eV": {"r²SCAN": -0.29, "PBEsol": -0.28, "RPBE": -0.27}, "agreement": "The methods agree on the sign. In r²SCAN, PBEsol and RPBE the interface binds the guest. They span 0.02 eV, or 7% of the largest."}, "cohesion": {"method": "The cell is parted between its two materials by 13 Å of vacuum, with a dipole correction, and relaxed. The change in the work of separation is the guest's energy on the faces less that in its lowest form at the interface (Rice and Wang's measure), so a positive one strengthens it and a negative one embrittles it. This is ideal brittle parting, with no plasticity, and it matters only as far as the guest gathers there. r²SCAN relaxed 3 of the potential's forms on the faces. The two materials stay joined at the cell's second interface.", "lab_check": "This sort missed its lab check, of the sign of a guest's effect on adhesion. With the guest in the lowest form that counted on either face, r²SCAN (in some cases r²SCAN+rVV10) had the right sign in 12 of 13 cases where it lowers a measured adhesion, and in 6 of 11 where it raises one (3 of 11 before we found values on oxides' faces unsound, and stopped counting them). With the guest kept on the wire's face those were 9 of 13 and 9 of 11. Most of the measurements are loose, and a bare face can be far more reactive than a real one.", "doubts": ["Some of these results are doubtful; see the notes after them."], "with_the_guest_on_the_face_of_the_wire": {"form": "in place of Cu, 2.0 Å beneath the outermost plane of the face of Cu", "r²SCAN": {"site_without_the_guest": {"neighbours": "12 Cu at a mean 2.52 Å", "Voronoi_volume_A3": 11.3}, "guest_to_neighbours_A": {"Cu": [2.48, 2.49, 2.49, 2.51, 2.51, 2.51, 2.52, 2.52, 2.52, 2.52, 2.52, 2.52]}, "guest_Voronoi_volume_A3": 11.2, "largest_move_of_the_host_A": 0.05, "guest_Bader_charge_e": -0.06, "change_in_work_function_eV": 0.0, "segregation_energy_eV": 0.03}, "change_in_work_of_separation_eV_per_guest": {"r²SCAN": 0.32, "PBEsol": 0.31, "RPBE": 0.29}, "at_this_coverage": {"r²SCAN": {"J_m2": 0.07, "percent_of_the_clean_work": 1.9}}, "agreement": "The methods agree on the sign. In r²SCAN, PBEsol and RPBE it raises the work of this parting, which isn't the easiest. They span 0.03 eV, or 9% of the largest."}, "with_the_guest_on_the_face_of_the_other_material": {"form": "added, 1.7 Å beyond the outermost plane of the face of Ta", "r²SCAN": {"guest_to_neighbours_A": {"Ta": [2.45, 2.45, 2.75, 2.75]}, "largest_move_of_the_host_A": 0.09, "guest_Bader_charge_e": -0.69, "change_in_work_function_eV": -0.23, "segregation_energy_eV": -0.24}, "change_in_work_of_separation_eV_per_guest": {"r²SCAN": 0.05, "PBEsol": 0.14}, "at_this_coverage": {"r²SCAN": {"J_m2": 0.01, "percent_of_the_clean_work": 0.3}}}, "notes_on_the_results": {"doubts": ["The clean Cu parts more easily within itself, so this isn't where the joint would break, and its own atoms may also gain by staying on the other face."]}}, "structure": {"about": "The lowest form at the interface, relaxed in r²SCAN, in Å, from the guest outwards. The interface is normal to z.", "cell": [[7.585, 4.379, 0.0], [-2.528, 8.758, 0.0], [0.913, 1.747, 23.986]], "atoms": "Ni 0.00 0.00 0.00; Cu -2.42 0.19 -0.33; Cu -1.16 -2.19 -0.12; Ta 1.37 0.31 2.07; Cu 1.31 2.18 -0.18; Cu 0.20 -1.40 -2.17; Cu -1.09 2.31 -0.50; Cu 1.66 -2.01 -0.12; Cu -1.05 0.77 -2.37; Cu 1.44 0.76 -2.24; Cu 2.82 0.16 -0.15; Ta -1.87 -0.58 2.06; Ta -0.88 2.05 2.00; Ta 0.34 -2.32 2.10; Cu -2.33 -1.38 -2.30; Cu 2.76 -1.36 -2.30; Cu 0.23 2.97 -2.48; Cu -3.63 -2.02 -0.21; Cu 0.38 -4.19 -0.21; Cu -3.51 2.35 -0.31; Ta 2.40 2.96 2.06; Cu -1.06 -3.56 -2.28; Ta -0.27 -0.12 4.38; Ta 3.63 -1.40 2.05; Cu -3.60 0.83 -2.39; Cu 0.28 4.40 -0.52; Cu 1.48 -3.53 -2.39; Cu -2.33 3.06 -2.43; Cu -1.07 -0.67 -4.38; Cu 1.44 -0.67 -4.34; Cu 2.71 2.98 -2.33; Cu 4.00 0.82 -2.28; Cu 4.12 -2.22 -0.35; Cu 0.21 1.52 -4.45; Ta -2.93 -3.18 2.09; Ta -4.19 1.20 2.02; Cu -2.30 -4.39 -0.21; Ta 0.74 2.51 4.33; Ta 0.10 4.73 1.98; Ta 2.00 -1.88 4.37; Cu 2.69 4.41 -0.29; Cu 0.18 -2.84 -4.37; Cu -2.31 1.55 -4.44; Ta -2.55 1.62 4.31; Ta -1.28 -2.75 4.39; Ta 3.00 0.76 4.37; Cu 2.71 1.52 -4.37; Ta -0.69 -4.94 2.05; Ta -3.56 -1.00 4.35; Cu -2.35 -2.85 -4.37; Cu -3.59 -0.65 -4.41; Cu -1.05 3.75 -4.47; Cu 2.73 -2.83 -4.44; Cu 1.50 5.19 -2.47; Cu 3.98 -0.65 -4.39; Cu 1.49 3.73 -4.48; Ta -1.53 4.25 4.31; Cu 0.19 0.07 -6.47; Cu -2.31 -5.74 -2.39; Cu -4.83 1.56 -4.47; Cu -1.07 -5.01 -4.44; Ta 1.36 0.32 6.70; Cu -1.09 -2.12 -6.44; Cu -2.32 0.09 -6.48; Ta 1.75 5.14 4.31; Cu 1.44 -2.11 -6.44; Cu 2.70 0.07 -6.43; Ta -1.92 -0.57 6.68; Cu -1.05 2.28 -6.52; Ta -0.91 2.07 6.63; Cu 1.47 2.27 -6.51; Ta 0.35 -2.30 6.69; Ta -2.30 -5.37 4.34; Ta 2.38 2.95 6.66; Cu -3.61 -2.11 -6.45; Ta 3.64 -1.44 6.67; Cu -3.57 2.28 -6.52; Cu 0.20 -4.30 -6.48; Cu 3.99 -2.11 -6.48; Cu 0.22 4.47 -6.51; Ta -4.19 1.19 6.63; Ta -2.93 -3.20 6.71; Cu -2.35 -4.30 -6.45; Cu -4.83 0.09 -6.53; Ta 0.10 4.70 6.63; Ta -0.65 -4.93 6.64; Cu 0.18 -1.39 -8.52; Cu -1.06 0.83 -8.57; Cu 1.45 0.81 -8.56; Cu -2.35 -1.36 -8.51; Cu 2.70 -1.39 -8.49; Ta -0.29 -0.09 9.01; Cu 0.21 3.01 -8.60; Cu -1.08 -3.58 -8.50; Ta 0.72 2.54 8.95; Cu 1.46 -3.58 -8.53; Cu -3.57 0.83 -8.62; Ta 2.02 -1.88 8.96; Cu -2.31 3.00 -8.59; Ta -2.58 1.63 8.91; Ta 3.00 0.74 9.00; Cu 2.74 3.02 -8.59; Ta -1.26 -2.77 9.02; Ta -3.59 -1.01 8.95; Cu -3.63 -3.57 -8.48; Ta -1.53 4.25 8.91; Cu 1.48 5.19 -8.58; Ta 1.75 5.13 8.93; Cu -2.33 -5.77 -8.53; Cu -1.08 -0.62 -10.58; Cu 1.47 -0.67 -10.57; Ta -2.28 -5.40 8.96; Cu 0.20 1.54 -10.67; Cu 0.20 -2.89 -10.53; Cu 2.74 1.57 -10.63; Cu -2.36 -2.81 -10.48; Cu -2.33 1.57 -10.75; Cu 3.95 -0.65 -10.49; Cu 2.70 -2.85 -10.58; Cu -3.58 -0.60 -10.71; Cu -1.23 1.92 11.13; Cu -1.07 3.73 -10.68; Cu 1.45 3.72 -10.69; Cu -2.53 -0.27 11.21; Cu -0.14 -0.43 11.52; Cu 1.20 1.71 11.34; Cu 2.29 -0.43 11.32; Cu 0.94 -2.66 11.22; Cu -1.09 -5.06 -10.58; Cu -4.89 1.53 -10.67; Cu -0.05 4.11 11.15; Cu -1.51 -2.51 11.53; Cu -4.04 1.74 11.15; Cu 3.67 1.88 11.31; Cu 3.60 -2.45 11.23; Cu 2.41 3.93 11.22; Cu -2.88 3.93 11.13; Cu 4.77 -0.25 11.37"}, "run_times": ["relaxations with the learned potential PET-MAD, which propose the guest's sites, 3 runs (108 to 138 atoms): 90 to 191 s each on 16 vCPUs (AMD EPYC, Intel Xeon).", "r²SCAN relaxation, 6 runs (108 to 138 atoms): 104 to 609 s each on 8 vCPUs (AMD EPYC).", "r²SCAN single point, with a search for lower electronic states, in the DFT code, 3 runs (108 to 138 atoms): 27 to 102 s each on one H200.", "PBEsol stresses of the perfect crystal, for its lattice, in the DFT code (1 atoms): 4 s on 16 vCPUs (AMD EPYC).", "PBEsol single point, with a search for lower electronic states, in the DFT code, 2 runs (108 atoms): 322 to 393 s each on 8 vCPUs (AMD EPYC).", "RPBE stresses of the perfect crystal, for its lattice, in the DFT code (1 atoms): 5 s on 16 vCPUs (AMD EPYC).", "RPBE single point, with a search for lower electronic states, in the DFT code, 2 runs (108 atoms): 355 to 446 s each on 8 vCPUs (AMD EPYC).", "r²SCAN relaxation, 15 runs (138 to 139 atoms): 507 to 1,763 s each on 16 vCPUs (AMD EPYC, AMD EPYC 9755, Intel Xeon).", "r²SCAN single point, with a search for lower electronic states, in the DFT code, 11 runs (138 to 139 atoms): 41 to 72 s each on one H100.", "PBEsol single point, with a search for lower electronic states, in the DFT code (138 atoms): 705 s on 16 vCPUs (AMD EPYC).", "PBEsol single point, with a search for lower electronic states, in the DFT code, 2 runs (138 atoms): 27 to 32 s each on one H200.", "RPBE single point, with a search for lower electronic states, in the DFT code (138 atoms): 1,170 s on 16 vCPUs (Intel Xeon).", "RPBE single point, with a search for lower electronic states, in the DFT code, 2 runs (138 atoms): 30 to 34 s each on one H200.", "r²SCAN relaxation (138 atoms): 18 s on one H200.", "r²SCAN relaxation, in which at least one calculation stopped for want of memory, 2 runs: 1,063 to 1,069 s each on 16 vCPUs (AMD EPYC, Intel Xeon).", "r²SCAN relaxation, 3 runs (138 atoms): 25 to 39 s each on one H100.", "PBEsol single point, with a search for lower electronic states, in the DFT code, 3 runs (138 to 139 atoms): 34 to 43 s each on one H100.", "RPBE single point, with a search for lower electronic states, in the DFT code, 3 runs (138 to 139 atoms): 36 to 39 s each on one H100."]}